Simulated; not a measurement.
{"formula": "Pt2Si", "space_group": "I4/mmm", "property": "core-level binding energy in X-ray photoemission", "of": {"line": "Pt 4f7/2"}, "method": {"name": "HSE06 without the valence electrons' spin–orbit coupling, with a core electron lifted to the Fermi level on one atom in a supercell of 24 atoms, and the valence electrons relaxed (ΔSCF)", "program": "dft", "known_error": "In our tests without moments, this calculation in HSE06 put 15 measured lines of elements past Ti too low by 0.4 to 2.8 eV, so only differences between one element's crystals should be set against measurements."}, "notes": ["The energies are the calculation's own, with no measured line to set their scale. In the supercell, the DFT code's search for a lower state of the electrons was off. Satellites, vibrations and surfaces are left out."], "structure": {"cell": {"a": 3.945, "c": 5.952}, "sites": [["Pt", "4d", 0, 0.5, 0.25], ["Si", "2a", 0, 0, 0]], "relaxed_in": "r²SCAN", "starting_structure": "a measured one from the Crystallography Open Database"}, "values": {"binding_energy_from_the_fermi_level_eV": 71.26, "counted_from": "the Fermi level"}, "ground_state": {"method": "r²SCAN", "program": "dft", "energy_above_hull_meV_per_atom": 0, "magnetic_order": "none"}, "notes_on_the_results": {"notes": ["The same calculation in plain r²SCAN gives 72.35 eV. Part of that difference is the core's own, and alike in all of the element's crystals.", "The energies include −0.06 eV, by which a finer search of the k-points moves their zero in the ground state's own functional."]}, "run_times": {"this_property": ["HSE06 single point (3 atoms, 600 k-points): 23 s on 16 vCPUs (AMD EPYC).", "HSE06 ΔSCF core-level binding energy from a ground state and a spin-polarised core-hole run (24 atoms, 75 k-points): 8.7 min on 16 vCPUs (AMD EPYC).", "r²SCAN single point (3 atoms, 600 k-points): 6 s on 4 vCPUs (AMD EPYC).", "r²SCAN ΔSCF core-level binding energy from a ground state and a spin-polarised core-hole run (24 atoms, 75 k-points): 34 s on 16 vCPUs (AMD EPYC).", "Together these used 2.6 vCPU-hours."]}}